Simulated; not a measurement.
{"film": "amorphous In–Ga oxide (In:Ga = 1:1)", "defect": "one H in an oxygen vacancy", "method": "Plane-wave PAW DFT in VASP 6.6.1, with the potentials In_d, Ga_d_GW, Zn, O and H, at 450 eV, in a periodic amorphous cell of about 72 metal atoms, made self-consistent at the one k-point (¼, ¼, ¼). Each run begins with a rough one in PBEsol, which in a charged cell gives a BRMIX warning, as it starts from neutral atoms. Every run is a single point at a structure that r²SCAN relaxed in our DFT code, in a cell that a learned potential had quenched. A defect's structure is a minimum from a search about one site. It needn't be the lowest there, nor its charge the stable one. The cell has one defect for about 100 O, and a uniform background cancels any charge. Its O are matched to the perfect film's by the least movement, which also names any vacant site, and a distance from the defect is from the nearest of that site and its H. r²SCAN and LAK are meta-GGAs, and HSE06 is a screened hybrid. A quadrupole coupling, as NMR sees it, is C_Q = eQV_zz/h, where V_zz is the largest principal value in size of the electric field gradient at the nucleus, with the atoms at rest and no spin. η is that tensor's asymmetry, from 0 to 1, and near 1 the sign of C_Q means little. Q is 2.85783 for ²H, −25.58 for ¹⁷O, 772 for ¹¹⁵In, 107 for ⁷¹Ga and 122 for ⁶⁷Zn, in mb (Pyykkö, Mol. Phys. 116, 1328, 2018), the last good to 8%. The cores are frozen, so their polarisation is left out. The atoms described are any H, any hydroxyl's O, the nearest metal to any H on metal and, where electrons are trapped, the nearby metal or pair of metals whose spheres gain most s electrons in r²SCAN. Beside an H, those must also match the metals that hold the electrons in our DFT code. If that leaves no O or no metal, the most changed one is added, which is that within 4 Å whose 1s level the defect moves most, up or down. In, Ga and Zn count as bonded to O within 2.65, 2.35 and 2.5 Å, and to H within 2.45, 2.2 and 2.25, and H to O within 1.3.", "film's_making": "The film is modelled by 8 cubic, periodic and stoichiometric cells of 180 atoms, with no surface and no hydrogen of their own. A learned potential cooled each from a melt, at 10 K/ps from 1,900 to 700 K, at no pressure. r²SCAN relaxed the cells to zero pressure, though a cube keeps a shear stress of about 1 GPa, and aged them: it put a vacancy (neutral, and +2) or a proton at each O, or a hydride beside each metal atom, relaxed, undid that and relaxed again, and kept any form that was over 0.04 eV lower with no O–O or metal–metal bond. A wider search can still find lower ones. A sputtered or ALD film isn't made so, and its structure may differ.", "known_errors": "Against PySCF's r²SCAN with all electrons in 11 small molecules, the gradients at In, Ga and Zn were on average 10 to 12% too small with the usual potentials, and 2 to 4% with semicore ones, which free the next s and p shells. With either they were about 4% too small at O, and 3% too large at H. In four cells of amorphous InGaZnO₄, semicore potentials raised In's by 10%, Ga's by 9% and Zn's by 4%. No value here is corrected for that. In five defects' cells with the usual potentials, a cutoff of 600 eV or four k-points moved an element's in r²SCAN by under 1% on average. No larger cell was tried, and no second code has repeated a film.", "lab_check": "Against seven measured couplings of Zn, Ga and O in crystalline oxides and hydroxides, r²SCAN's median miss was 20%, which misses our bar of 15%, LAK's 20% and HSE06's 18%. r²SCAN's were 20 to 26% too small at three Ga, 43% at the one Zn, and up to 17% too large at three O. With semicore potentials, which we tried afterwards, its median miss was 18%. We found none at In or H, or in a film.", "series": "Quadrupole couplings: single H atoms in oxygen vacancies in amorphous In–Ga oxide (In:Ga = 1:1)", "cell": {"name": "cell 6, site 79", "atoms_with_no_defect": "In36 Ga36 O108", "side_Å": 13.23, "film's_density_g/cm³": 6.02}, "charge": "−1", "hydrogen_is": "H on metal", "metals_about_the_vacant_site_in_the_perfect_film": "In3Ga", "atoms_within_4_Å_of_the_defect_or_described_below,_by_their_numbers_in_this_cell,_xyz_in_Å": "the vacant site: 1.50 -0.64 3.03; H 179: 0.00 0.00 0.00; In 8: 1.75 0.69 2.41; In 29: -1.29 1.18 -0.08; In 15: 1.19 -1.22 -0.91; O 117: 1.81 -0.97 1.11; In 34: 0.57 -0.20 4.73; Ga 62: 0.74 -2.32 1.78; O 150: -0.67 -1.99 2.87; O 173: 3.64 -1.20 4.36; O 119: 0.01 2.31 -1.41; O 168: -2.25 -0.02 1.54; O 158: -0.19 -1.20 -2.46; O 116: -0.26 -2.82 0.24; O 74: 3.80 1.08 2.67; O 163: 1.97 -3.56 2.29; O 118: 0.09 -2.18 5.39; O 153: -2.88 0.75 -1.35; O 170: 1.95 0.68 6.03; In 4: 3.79 -3.00 3.43; O 129: 1.45 2.60 1.51; O 137: 3.00 1.26 -0.74; In 35: -2.26 -2.17 1.42; O 122: -1.63 3.03 0.74; O 132: -1.24 0.89 4.75; Ga 63: 4.91 0.15 3.86; In 28: 1.85 3.08 -0.61; O 111: -3.12 -1.95 -0.50; In 33: -1.90 -2.33 -2.23; O 165: 2.54 -0.86 -2.62; Ga 45: -0.10 2.23 -3.23; O 95: 2.47 -2.95 -0.93", "about_this_form": ["Its H is bonded as at charge +1, and metals nearby trap the two further electrons. Except in Ga-rich films with no In, such forms nearly always lie over their site's form at +1 in HSE06, even with the Fermi level at the conduction edge."], "nuclei": [{"nucleus": "²H of atom 179", "is": "an H on metal", "neighbours_(and_how_many_O_each_metal_has)": "In at 1.75 Å (4 O), In at 1.93 Å (5 O); nearest O at 2.33 and 2.71 Å", "C_Q_MHz": {"r²SCAN": 0.085, "LAK": 0.088, "HSE06": 0.086}, "η": {"r²SCAN": 0.08, "LAK": 0.08, "HSE06": 0.08}}, {"nucleus": "¹⁷O of atom 117", "is": "the most changed O within 4 Å", "neighbours_(and_how_many_O_each_metal_has)": "Ga at 1.84 Å (4 O), In at 2.11 Å (3 O), In at 2.13 Å (5 O)", "from_the_defect_Å": 1.97, "in_the_perfect_film": "Ga at 2.02 Å (5 O), In at 2.09 Å (5 O), In at 2.17 Å (5 O), In at 2.33 Å (5 O)", "moved_from_there_Å": 1.47, "in_the_perfect_film_in_r²SCAN": {"C_Q_MHz": 2.06, "η": 0.46}, "C_Q_MHz": {"r²SCAN": 4.85, "LAK": 4.54, "HSE06": 5.07}, "η": {"r²SCAN": 0.19, "LAK": 0.17, "HSE06": 0.21}}, {"nucleus": "¹¹⁵In of atom 29", "is": "the nearest metal to an H on metal", "neighbours": "O at 2.05, 2.08, 2.17 and 2.24 Å; H at 1.75 Å; nearest metal Ga at 3.14 Å", "from_the_defect_Å": 1.75, "in_the_perfect_film": "O at 2.08, 2.10, 2.11, 2.14 and 2.33 Å; nearest metal Ga at 3.16 Å", "moved_from_there_Å": 0.18, "in_the_perfect_film_in_r²SCAN": {"C_Q_MHz": -180, "η": 0.56}, "C_Q_MHz": {"r²SCAN": -233, "LAK": -229, "HSE06": -240}, "η": {"r²SCAN": 0.49, "LAK": 0.49, "HSE06": 0.52}}, {"nucleus": "¹¹⁵In of atom 8", "is": "a metal with a share of the trapped electrons", "neighbours": "O at 2.10, 2.11 and 2.13 Å; nearest metal In at 2.76 Å", "from_the_defect_Å": 1.49, "in_the_perfect_film": "O at 2.07, 2.08, 2.08, 2.17 and 2.17 Å; nearest metal Ga at 3.08 Å", "moved_from_there_Å": 0.84, "s_electrons_gained_in_r²SCAN": 0.15, "in_the_perfect_film_in_r²SCAN": {"C_Q_MHz": 232, "η": 0.49}, "C_Q_MHz": {"r²SCAN": -236, "LAK": -249, "HSE06": -252}, "η": {"r²SCAN": 0.77, "LAK": 0.72, "HSE06": 0.75}}, {"nucleus": "¹¹⁵In of atom 34", "is": "a metal with a share of the trapped electrons", "neighbours": "O at 2.09, 2.11 and 2.14 Å; nearest metal In at 2.76 Å", "from_the_defect_Å": 1.99, "in_the_perfect_film": "O at 2.05, 2.06, 2.11, 2.14 and 2.38 Å; nearest metal Ga at 3.15 Å", "moved_from_there_Å": 0.23, "s_electrons_gained_in_r²SCAN": 0.11, "in_the_perfect_film_in_r²SCAN": {"C_Q_MHz": -86, "η": 0.75}, "C_Q_MHz": {"r²SCAN": 129, "LAK": -137, "HSE06": 137}, "η": {"r²SCAN": 0.95, "LAK": 0.93, "HSE06": 0.99}}], "other_atoms_within_4_Å": {"columns": "the atom (and its neighbours), its distance from the defect in Å, C_Q in MHz in the perfect film in r²SCAN, the same here in r²SCAN, LAK and HSE06, and η here in r²SCAN", "rows": ["In 15 (5 O and 1 H, was 5 O) 1.94 272 332 329 347 0.51", "Ga 62 (4 O, was 5 O) 2.22 -13.2 18.8 18.9 19.4 0.82", "O 150 (In2Ga) 2.56 -2.17 -2.89 -2.85 -2.91 0.68", "O 173 (In2Ga) 2.58 5.96 4.34 4.01 4.58 0.81", "O 119 (In2Ga) 2.71 5.14 3.94 3.68 4.14 0.62", "O 168 (In2Ga, was In2Ga2) 2.73 4.51 4.53 4.28 4.73 0.56", "O 158 (In3) 2.74 4.47 4.96 4.52 5.24 0.17", "O 116 (In2Ga2) 2.84 -2.29 -2.35 -2.21 -2.44 0.85", "O 74 (InGa2) 2.90 5.54 4.90 4.53 5.16 0.22", "O 163 (In3Ga, was In2Ga) 3.05 -3.09 -2.09 -1.97 -2.18 0.80", "O 118 (In3Ga) 3.15 1.44 2.34 2.25 2.38 0.48", "O 153 (InGa3) 3.27 3.73 3.45 3.26 3.59 0.34", "O 170 (In2Ga) 3.31 4.49 4.82 4.42 5.06 0.58", "In 4 (4 O) 3.31 329 417 410 445 0.57", "O 129 (In2Ga) 3.34 4.56 5.32 4.93 5.55 0.23", "O 137 (In2Ga) 3.34 4.66 -4.45 -4.22 -4.61 0.61", "In 35 (5 O, was 6 O) 3.44 336 311 310 328 0.68", "O 122 (InGa2) 3.52 5.07 4.57 4.23 4.80 0.32", "O 132 (In3Ga, was In2Ga) 3.58 3.29 2.52 2.36 2.66 0.55", "Ga 63 (4 O) 3.61 -14.5 14.1 14.4 14.4 0.92", "In 28 (6 O) 3.64 -83 -71 -70 -76 0.70", "O 111 (In2Ga2) 3.72 2.20 2.56 2.38 2.73 0.67", "In 33 (5 O) 3.74 -121 139 136 144 0.62", "O 165 (In3Ga) 3.75 2.58 1.62 -1.47 1.75 0.94", "Ga 45 (4 O) 3.93 -11.8 -10.9 -11.0 -11.5 0.23", "O 95 (In2Ga) 3.96 4.95 5.12 4.73 5.34 0.33"]}, "run_times": ["r²SCAN ground state, with core levels and field gradients, in VASP, 2 runs (180 atoms): 454 to 664 s each on 16 vCPUs (AMD EPYC).", "LAK ground state, with core levels and field gradients, in VASP (180 atoms): 902 s on 16 vCPUs (AMD EPYC).", "HSE06 ground state, with core levels and field gradients, in VASP (180 atoms): 2,999 s on 16 vCPUs (AMD EPYC)."]}